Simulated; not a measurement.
{"material": "amorphous SiO₂/largely crystalline HfO₂ with an oxide layer of 75% Y and 25% W", "family": "dipole layers between amorphous silica and largely crystalline hafnia", "design": {"dopant": "Y", "codopant": "W", "share": 25}, "added_cations_1e14_per_cm2": {"W": 1.81, "Y": 5.44}, "method": "Learned potentials made this structure. NEP89 quenched the two films, and PET-MAD relaxed them, and then, with every mass set to 25 u, melted the middle of the stack at 5000 K, held it at 3200 K for 4.5 ps, cooled it to 1400 K in 9 ps and then to 100 K, and relaxed it. r²SCAN at 500 eV (PAW, Γ point, dipole correction) then relaxed it for up to 12 steps, towards 0.12 eV/Å. Atoms tagged 0 stayed where the potentials put them, and those tagged 2 moved as one body. The undoped stacks' and crystalline oxides' values were calculated beforehand in the DFT code, with the same PAW files. A threshold shift is the vacuum step of a blank, which is the same stack with a layer of HfO₂, less this stack's.", "check_against_measurements": "This method missed its check: for six elements, differences between mean shifts were 0.32 V off, where 0.25 was allowed and predicting no change gives 0.44. That supports a large change's direction, and not its size. The other quantities are unchecked. No measured shift was compared for W. Measured with Y alone, in other stacks: −0.14 V for 0.1 nm of its oxide, and −0.22 V for 0.7 nm (Zheng et al., IEEE Transactions on Electron Devices, 2022).", "limits": "There is no silicon channel, gate metal or fixed charge, and the layer was put at the interface by hand. The potentials have no explicit long-range electrostatics. PET-MAD's energies favour large dipoles more than r²SCAN's do, so it probably exaggerates differences between layers. The slab's free faces can set its gap. The melt's height is fixed by an assumed volume for each oxide, which the added thickness mostly repeats.", "note": "This is one small glass. Its step scatters from glass to glass by 0.6 to 1.2 V, depending on the layer, so only the mean of many is a prediction. A state's shares are as the DFT code divides it among the atoms, and another division would give other shares.", "zero_of_the_shifts": "The blank only adds HfO₂ to HfO₂, which should shift nothing, yet its vacuum step lies 0.26 ± 0.05 V from that of the stack with no layer, for an unknown cause. So the zero of these shifts is unsure by about that much, and those from the blank were mostly more negative than the measured ones.", "threshold_shift_of_all_cells_V": {"mean": -0.401, "standard_error": 0.072, "cells": 128, "mean_from_the_stack_with_no_layer": -0.137}, "r2SCAN": {"vacuum_step_hafnia_less_silica_eV": -0.368, "slab_gap_eV": 3.08, "highest_filled_state_shares": {"O": 0.95, "Si": 0.0, "Hf": 0.03, "Y": 0.02, "W": 0.0}, "lowest_empty_state_shares": {"O": 0.44, "Si": 0.02, "Hf": 0.02, "Y": 0.02, "W": 0.49}, "threshold_shift_V": -1.224, "largest_force_left_eV_per_angstrom": 0.099, "dopants": {"W": {"effective_coordination_number": 4.47, "oxygen_bond_angstrom": 1.829, "share_of_its_oxygens_on_Si": 0.3, "share_of_its_oxygens_on_Hf": 0.4}, "Y": {"effective_coordination_number": 4.93, "oxygen_bond_angstrom": 2.23, "share_of_its_oxygens_on_Si": 0.27, "share_of_its_oxygens_on_Hf": 0.55}}, "Si_O_Si_bridges": 44, "oxygens_on_one_Si": 8, "O_O_bonds": 0}, "structure_from_the_learned_potentials": {"cell_angstrom": [10.5, 10.5, 29.0], "elements": "O O O Si O Si O Si O O O Si Si O Si O Si O O Si O O O Si Si O O O Si Si O Si O Si O Si O Si O Si O O Si O Si O O O O Si O O O O O O O O O O Si O Si O Si O O O O O Si O O O O O Hf O Hf Hf Hf Hf O O O O Hf O O Hf O O Hf O O Hf O O Hf O O O Hf O O O O Hf O Hf Hf O O O Hf O Hf O Hf O Hf O O Hf O O O O O O O O O O Hf Hf O Hf O Hf O O Hf O Y Y W O O O O O O O O Y O O W O Y O O O O Y Y", "tags": "00010110010111000001011011011100011010101001101101001010110000110101000111112111221121212222221222112111212122122211121211122221211211212212211211111111111111111111111", "positions_angstrom": [[5.747, 2.725, 7.474], [1.735, 3.892, 5.505], [0.318, 4.396, 7.652], [6.335, 2.987, 8.968], [6.294, 5.914, 7.334], [4.581, 2.818, 11.41], [1.209, 3.644, 10.114], [0.259, 4.372, 6.024], [9.318, 0.576, 5.244], [7.42, 3.202, 12.288], [5.131, 6.697, 5.238], [10.193, 6.883, 10.923], [0.738, 4.862, 9.146], [6.565, 8.183, 11.814], [8.843, 1.992, 5.904], [10.344, 5.91, 5.621], [7.461, 5.685, 8.436], [9.013, 8.357, 5.884], [1.593, 8.544, 7.608], [6.951, 8.232, 10.241], [6.5, 4.325, 5.283], [5.679, 8.951, 9.53], [10.268, 9.778, 11.93], [5.953, 2.95, 5.885], [1.699, 7.744, 9.015], [6.838, 5.71, 13.148], [3.918, 0.04, 8.47], [10.026, 5.553, 10.018], [1.77, 5.888, 13.152], [4.262, 8.966, 8.807], [9.634, 3.344, 5.414], [9.035, 6.769, 6.086], [1.346, 0.962, 8.276], [1.582, 3.093, 11.647], [5.524, 1.518, 11.78], [6.416, 5.857, 5.705], [0.411, 8.026, 9.971], [2.049, 9.017, 6.125], [7.148, 1.865, 9.834], [10.226, 0.905, 8.307], [7.114, 6.713, 9.645], [4.352, 7.884, 7.577], [3.193, 3.701, 6.233], [1.812, 6.115, 8.937], [6.394, 4.092, 13.251], [0.735, 9.336, 5.268], [3.013, 8.413, 9.774], [4.933, 3.945, 12.538], [9.304, 1.963, 7.473], [7.1, 1.815, 11.471], [8.743, 6.346, 7.658], [9.842, 10.011, 7.58], [3.046, 2.371, 11.42], [4.4, 3.028, 5.32], [8.79, 7.262, 11.561], [3.531, 5.275, 6.714], [5.078, 3.383, 9.94], [6.508, 3.829, 14.797], [7.236, 1.981, 5.569], [2.794, 10.474, 6.233], [9.833, 9.723, 5.98], [7.792, 6.409, 5.13], [9.17, 10.296, 10.881], [3.964, 6.098, 18.349], [3.943, 6.858, 6.341], [9.796, 0.861, 9.845], [7.516, 4.09, 8.753], [0.708, 6.757, 12.177], [2.828, 7.73, 5.527], [3.059, 2.506, 7.356], [2.815, 0.906, 7.585], [8.196, 9.28, 10.065], [1.901, 0.404, 19.319], [8.817, 0.751, 15.535], [2.192, 5.737, 20.184], [5.089, 10.004, 16.219], [0.462, 5.571, 23.439], [9.374, 3.441, 16.015], [7.508, 10.001, 19.731], [0.394, 9.704, 19.876], [2.213, 8.236, 22.335], [7.461, 5.572, 23.439], [7.263, 8.638, 18.209], [9.594, 6.174, 16.613], [7.463, 6.824, 21.856], [2.138, 7.921, 16.472], [9.212, 8.235, 22.338], [5.604, 8.51, 20.189], [7.46, 4.1, 22.052], [5.709, 2.984, 22.342], [0.461, 9.35, 22.052], [9.21, 4.424, 23.867], [7.463, 0.32, 23.445], [7.46, 1.573, 21.864], [2.007, 2.435, 16.397], [0.462, 0.319, 23.446], [5.716, 9.672, 23.867], [2.212, 4.422, 23.869], [0.179, 7.67, 15.537], [9.266, 8.661, 16.534], [7.464, 9.353, 22.048], [5.784, 5.721, 20.029], [7.579, 4.65, 19.769], [9.368, 0.378, 19.298], [5.706, 1.616, 23.818], [7.264, 6.106, 18.023], [2.21, 6.864, 23.807], [2.423, 2.162, 18.274], [5.711, 6.867, 23.809], [3.96, 5.572, 23.438], [5.703, 2.037, 18.674], [3.958, 4.098, 22.049], [9.21, 9.671, 23.87], [9.213, 1.614, 23.818], [2.22, 7.136, 18.623], [4.119, 3.401, 18.307], [5.621, 7.202, 18.626], [2.209, 1.612, 23.82], [0.494, 4.49, 19.735], [5.709, 4.426, 23.864], [3.918, 9.971, 19.745], [5.807, 3.247, 20.263], [1.198, 5.498, 17.99], [2.209, 2.981, 22.344], [0.461, 6.823, 21.854], [3.962, 6.824, 21.854], [2.214, 9.67, 23.865], [9.154, 3.399, 20.282], [9.214, 6.865, 23.811], [2.306, 8.558, 20.245], [7.347, 3.432, 18.085], [0.461, 1.572, 21.862], [2.285, 3.23, 20.172], [3.438, 9.116, 14.356], [9.21, 2.984, 22.343], [3.953, 4.7, 19.882], [3.958, 1.573, 21.862], [5.714, 8.236, 22.335], [5.741, 0.492, 20.064], [3.964, 0.319, 23.445], [3.966, 9.352, 22.051], [9.028, 8.536, 20.212], [9.007, 7.378, 18.216], [0.462, 4.099, 22.052], [10.037, 0.671, 13.738], [7.788, 4.78, 16.26], [7.662, 7.324, 13.144], [8.205, 0.707, 11.947], [1.887, 4.41, 12.557], [0.419, 8.205, 18.537], [4.075, 0.886, 18.276], [7.18, 0.763, 17.972], [2.977, 6.91, 13.029], [9.332, 5.764, 19.494], [5.063, 7.301, 16.109], [7.375, 9.79, 16.174], [0.636, 9.224, 14.309], [1.128, 5.867, 14.648], [3.937, 8.657, 16.012], [3.92, 8.644, 18.176], [9.096, 1.918, 17.561], [0.433, 3.012, 18.344], [9.165, 7.044, 14.092], [0.615, 2.114, 12.454], [7.036, 8.492, 14.32], [0.817, 4.255, 16.25], [1.986, 8.777, 12.676]]}, "structure_after_r2SCAN": {"cell_angstrom": [10.5, 10.5, 29.0], "elements": "O O O Si O Si O Si O O O Si Si O Si O Si O O Si O O O Si Si O O O Si Si O Si O Si O Si O Si O Si O O Si O Si O O O O Si O O O O O O O O O O Si O Si O Si O O O O O Si O O O O O Hf O Hf Hf Hf Hf O O O O Hf O O Hf O O Hf O O Hf O O Hf O O O Hf O O O O Hf O Hf Hf O O O Hf O Hf O Hf O Hf O O Hf O O O O O O O O O O Hf Hf O Hf O Hf O O Hf O Y Y W O O O O O O O O Y O O W O Y O O O O Y Y", "tags": "00010110010111000001011011011100011010101001101101001010110000110101000111112111221121212222221222112111212122122211121211122221211211212212211211111111111111111111111", "positions_angstrom": [[5.747, 2.725, 7.474], [1.735, 3.892, 5.505], [0.318, 4.396, 7.652], [6.341, 2.983, 8.962], [6.294, 5.914, 7.334], [4.587, 2.784, 11.38], [1.238, 3.587, 10.025], [0.259, 4.372, 6.024], [9.318, 0.576, 5.244], [7.397, 3.196, 12.171], [5.131, 6.697, 5.238], [10.214, 6.872, 10.879], [0.754, 4.847, 9.136], [6.55, 8.087, 11.796], [8.843, 1.992, 5.904], [10.344, 5.91, 5.621], [7.461, 5.685, 8.436], [9.013, 8.357, 5.884], [1.593, 8.544, 7.608], [6.936, 8.216, 10.238], [6.5, 4.325, 5.283], [5.652, 8.94, 9.549], [10.25, 9.721, 11.879], [5.953, 2.95, 5.885], [1.686, 7.73, 8.999], [6.876, 5.62, 13.217], [3.918, 0.04, 8.47], [10.044, 5.51, 10.014], [1.856, 5.837, 13.0], [4.251, 8.964, 8.808], [9.634, 3.344, 5.414], [9.035, 6.769, 6.086], [1.346, 0.962, 8.276], [1.604, 3.028, 11.548], [5.521, 1.474, 11.734], [6.416, 5.857, 5.705], [0.356, 8.006, 9.877], [2.049, 9.017, 6.125], [7.137, 1.821, 9.774], [10.226, 0.905, 8.307], [7.097, 6.707, 9.626], [4.352, 7.884, 7.577], [3.193, 3.701, 6.233], [1.828, 6.105, 8.93], [6.389, 4.011, 13.215], [0.735, 9.336, 5.268], [2.991, 8.41, 9.773], [4.915, 3.899, 12.521], [9.304, 1.963, 7.473], [7.095, 1.777, 11.414], [8.743, 6.346, 7.658], [9.842, 10.011, 7.58], [3.064, 2.308, 11.332], [4.4, 3.028, 5.32], [8.806, 7.233, 11.503], [3.531, 5.275, 6.714], [5.09, 3.379, 9.928], [6.527, 3.606, 14.725], [7.236, 1.981, 5.569], [2.794, 10.474, 6.233], [9.833, 9.723, 5.98], [7.792, 6.409, 5.13], [9.149, 10.273, 10.862], [4.048, 6.022, 18.107], [3.943, 6.858, 6.341], [9.787, 0.846, 9.835], [7.516, 4.09, 8.753], [0.805, 6.754, 12.059], [2.828, 7.73, 5.527], [3.059, 2.506, 7.356], [2.815, 0.906, 7.585], [8.169, 9.266, 10.032], [1.958, 0.316, 19.042], [9.005, 0.688, 15.438], [2.274, 5.655, 19.942], [5.204, 9.974, 16.029], [0.535, 5.449, 23.161], [9.44, 3.387, 15.786], [7.583, 9.94, 19.519], [0.48, 9.6, 19.608], [2.286, 8.114, 22.056], [7.534, 5.45, 23.161], [7.336, 8.587, 17.993], [9.712, 6.092, 16.418], [7.536, 6.702, 21.577], [2.319, 7.831, 16.249], [9.284, 8.113, 22.059], [5.674, 8.424, 19.939], [7.533, 3.978, 21.773], [5.782, 2.862, 22.063], [0.534, 9.228, 21.773], [9.283, 4.302, 23.588], [7.536, 0.198, 23.167], [7.532, 1.451, 21.585], [2.004, 2.269, 16.126], [0.535, 0.197, 23.167], [5.789, 9.55, 23.588], [2.285, 4.3, 23.591], [0.328, 7.604, 15.419], [9.324, 8.571, 16.305], [7.537, 9.231, 21.77], [5.86, 5.626, 19.766], [7.664, 4.577, 19.529], [9.452, 0.282, 19.064], [5.78, 1.494, 23.54], [7.368, 6.049, 17.798], [2.283, 6.742, 23.529], [2.484, 2.066, 18.003], [5.784, 6.745, 23.531], [4.033, 5.45, 23.159], [5.758, 1.965, 18.403], [4.031, 3.976, 21.771], [9.282, 9.549, 23.591], [9.286, 1.492, 23.54], [2.317, 7.047, 18.378], [4.166, 3.324, 18.02], [5.712, 7.12, 18.382], [2.282, 1.49, 23.542], [0.582, 4.428, 19.495], [5.782, 4.304, 23.585], [3.999, 9.901, 19.514], [5.856, 3.152, 19.993], [1.308, 5.42, 17.741], [2.282, 2.859, 22.066], [0.534, 6.701, 21.576], [4.035, 6.702, 21.576], [2.287, 9.548, 23.586], [9.225, 3.286, 19.992], [9.287, 6.743, 23.533], [2.376, 8.472, 19.976], [7.407, 3.395, 17.837], [0.534, 1.45, 21.584], [2.364, 3.135, 19.904], [3.657, 8.991, 14.148], [9.282, 2.862, 22.065], [4.026, 4.603, 19.617], [4.032, 1.451, 21.584], [5.787, 8.114, 22.057], [5.809, 0.414, 19.808], [4.037, 0.197, 23.166], [4.039, 9.23, 21.773], [9.129, 8.437, 19.939], [9.076, 7.317, 17.992], [0.534, 3.977, 21.774], [10.247, 0.568, 13.714], [7.867, 4.734, 16.026], [7.714, 7.246, 13.096], [8.176, 0.67, 11.901], [1.903, 4.35, 12.436], [0.52, 8.135, 18.211], [4.138, 0.805, 18.046], [7.278, 0.723, 17.776], [3.112, 6.786, 12.823], [9.422, 5.678, 19.254], [5.277, 7.245, 15.97], [7.493, 9.783, 16.022], [0.842, 9.124, 14.162], [1.234, 5.838, 14.492], [4.12, 8.577, 15.832], [4.028, 8.58, 17.939], [9.173, 1.908, 17.409], [0.528, 2.973, 18.089], [9.245, 6.974, 13.98], [0.637, 2.056, 12.347], [7.143, 8.467, 14.223], [0.885, 4.162, 16.024], [2.231, 8.697, 12.538]]}, "run_times": ["melt and quench of 2 cells with the learned potential PET-MAD, 64 runs (167 atoms): 2,083 to 6,681 s each on 4 vCPUs (AMD EPYC, Intel Xeon).", "r²SCAN relaxation, 128 runs (167 atoms): 107 to 625 s each on 16 vCPUs (AMD EPYC, Intel Xeon).", "HSE06 single point, 4 runs (167 atoms): 434 to 575 s each on 16 vCPUs (AMD EPYC)."]}